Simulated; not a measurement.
{"formula": "CoS", "space_group": "P6_3/mmc", "property": "optical response and colour of a metal", "method": {"name": "r²SCAN", "program": "dft", "known_error": "In our tests on 21 metals, its reflectance near 633 nm missed the measured one by 4 percentage points in the median, but by 19 to 28 in copper, TiN and AuAl₂, and in an earlier test by 38 in VN."}, "notes": ["The spectrum is that of independent particles, without local fields or spin–orbit coupling. The free electrons' damping isn't calculated, but taken as 0.1 eV. The transitions between bands are smeared by 0.1 eV, and their lifetimes, which would smooth peaks and dips, are left out.", "A reflectance is a flat surface's at normal incidence, and the colour is that of its mirror reflection in daylight. They and ε are means over polarisations. The film is free-standing and has that mean ε, and the sunlight is AM1.5G. The sphere is far smaller than the wavelength, and a value for a range is a mean over photon energy. The dip is the lowest clear local minimum from 390 to 750 nm, and its place is only rough.", "These are the figures of the magnetic order that is given, and can change much with that order. The plasma energy and colour can be far off if the moments are false. Its magnetic order, with its orbitals, has less symmetry than the structure, and so adds to any difference between polarisations. Domains, or warmth, would average that part out.", "The lowest plasmon is taken as the first energy at which ε₁ rises through zero with an ε₂ under 2, or under 5 if that zero is sharp. The strongest peak of energy loss can lie far higher. Over 8 eV ε₁ often grazes zero, so the plasmon can be many eV wide, and another zero could have counted. Its energy hasn't been tested against measurement.", "The remaining notes are on the crystal's structure and ground state.", "A real form can lie above another if it is made at high pressure or temperature. DFT can also misrank two forms, as r²SCAN puts rutile above anatase, and hcp Co above bcc.", "A non-collinear magnetic order, of which none was calculated, may be lower.", "Without a U, r²SCAN can turn an insulating sulfide or selenide with moments into a metal, as r²SCAN did GaV₄S₈ in our tests, though most such metals had no gap in HSE06 either.", "r²SCAN can give a metal moments that are too large, or that the real one lacks, and can choose the wrong order."], "caution": "The crystal's structure or ground state is in some doubt; see the notes after the results.", "values": {"unscreened_plasma_energy_of_free_electrons_eV": 2.68, "polarisation_of_plasmon_and_onset": "along c", "lowest_plasmon_eV": 22.75, "interband_onset_eV": null, "reflectance_percent": {"450 nm": 47, "550 nm": 49, "633 nm": 46, "650 nm": 45}, "permittivity_at_633_nm": {"ε1": 3.7, "ε2": 15}, "dip_in_reflectance": {"wavelength_nm": 670, "reflectance_percent": 44}, "interband_ε2": {"0.5 eV": 51, "0.75 eV": 48, "1 eV": 35, "1.25 eV": 24, "1.5 eV": 14, "2 eV": 16, "3 eV": 7.9, "5 eV": 4.1}, "colour_CIELAB": {"L*": 75, "a*": -3, "b*": 2, "C*": 3}, "sunlight_absorbed_by_an_opaque_piece_percent": 47, "daylight_through_a_10_nm_film_percent": 29, "width_of_hyperbolic_range_eV": null, "absorption_of_a_small_sphere_in_water_um2_per_um3": {"400 to 700 nm": 21, "700 to 1350 nm": 7.3}, "mean_interband_ε2_from_800_to_2500_nm": 35}, "structure": {"cell": {"a": 3.419, "c": 5.168}, "sites": [["Co", "2a", 0, 0, 0], ["S", "2c", "1/3", "2/3", 0.25]], "relaxed_in": "r²SCAN", "starting_structure": "a calculated one from the Materials Project"}, "ground_state": {"method": "r²SCAN", "program": "dft", "energy_above_hull_meV_per_atom": 139, "magnetic_order": "antiferromagnetic"}, "notes_on_the_results": {"notes": ["The free electrons' plasma energy is 2.68 eV (2.2 across c and 3.5 along c). The plasmon is given for light polarised along c, where the crystal conducts best. That polarisation's ε₁ first rises through zero at 0.46 eV, but with an ε₂ of 77 that is too damped to count as a plasmon. The lowest zero that is sharp, or has little loss, is the plasmon at 22.75 eV.", "Up to 8 eV, the mean ε₂ of the transitions between bands has a local peak of 8.5 at 6.2 eV. For light polarised along c, the ε₂ of the transitions between bands is already over 1 at 0.3 eV, the lowest energy that is looked at, so no onset is given. A clear window, in which it stays under 1 just above the plasmon, is looked for only where the plasmon lies under 5 eV.", "At 633 nm, by axis, ε is 3.6 + 15i across c and 3.8 + 15i along c. Depending on the polarisation, the reflectance runs from 43 to 51%, a contrast of 9 points by the unrounded values.", "Between 0.5 and 5 eV, a small sphere of it in water absorbs with its most prominent peak at 3.70 eV, where its cross-section for each volume is 51 μm² per μm³ and ε is −0.34 + 4.6i for the polarisation that absorbs most. The sphere's plasmon needs ε₁ near −3.5 and a small ε₂.", "From 2.88 eV to 3.78 eV, ε₁ is negative for one polarisation and positive for another, and that is the widest of several such stretches. But to count as hyperbolic it has to be larger in size than ε₂ in both, and no such range is 0.05 eV wide. Within that stretch it comes nearest at 3.19 eV, where ε is 0.23 + 7.4i across c and −1.3 + 6.3i along c.", "The order of its spins splits polarisations that the structure makes alike, so its contrast between polarisations and any hyperbolic range may owe something to that order, and aren't given as values.", "The remaining notes are on the crystal's structure and ground state.", "The crystal lies 139 meV per atom above another structure of this formula, one from our own calculations in space group F-43m.", "In its magnetic order, a distortion strains the crystal by up to 0.2% and shifts atoms by up to 0.02 Å, which is averaged out in the structure that is given."]}, "run_times": {"this_property": ["r²SCAN single point with independent-particle optics (8 atoms, 840 k-points, 54 empty bands, spin-polarised): 22 min on 16 vCPUs (AMD EPYC)."]}}